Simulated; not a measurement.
{"formula": "CaPd6Ag6", "space_group": "Immm", "property": "orbital make-up of the electronic states", "method": {"name": "r²SCAN, with Löwdin's projections of the states", "program": "our DFT code", "known_error": "In our tests on 61 crystals, our DFT code and VASP agreed within 0.05 eV on a centre and 1 point on a share nine times in ten, but another choice of orbitals often changes a share by 10 to 60% of itself, and typically moves a centre by 0.1 eV, or by 0.3 for an early metal's d and 0.7 for a metal's p."}, "notes": ["Our DFT code projects the states on free atoms' orbitals, made orthogonal by Löwdin's method, and our own script averages over energy, so counts and shares are approximate.", "A shell's centre is the mean energy of the middle 80% of its filled states, over all its element's atoms, and its marks are the means around their 10% and 90% points. Its count includes its share of the bonds, so a formally empty shell has one too.", "Energies are from the Fermi level, and states are counted down to −12 eV. A shell may have gaps between its marks, so its centre is a mean and needn't be a level. Weight in a distant band can pull a mark far out, and the centre too.", "Densities of states are of both spins, and are converged to about 5%, except beside narrow peaks and in dips. Those at the Fermi level are averaged over about 0.1 eV, so beside a steep edge they take in its tail.", "The rest of the states lies in shells that aren't named, such as most elements' outer s, or in no orbital, as between the atoms. Most metals' empty p shells aren't projected on, so their neighbours' counts and shares take in part of that weight.", "The empty d shell of Ca is projected on for the shares, and not for the counts.", "The d shell of Ca is wide enough to take in part of the neighbours' states, so its weight at the Fermi level can be too high."], "values": {"filled_shells": {"Pd 4d": {"electrons_per_atom": 9.5, "centre_eV": -2.39, "lower_mark_eV": -4.7, "upper_mark_eV": -0.9}, "Ag 4d": {"electrons_per_atom": 9.9, "centre_eV": -4.45, "lower_mark_eV": -5.4, "upper_mark_eV": -2.6}}, "states_at_the_fermi_level_per_eV_per_atom": 0.35, "mean_states_per_eV_per_atom_in_ranges_from_the_fermi_level": {"−1.5 to 0 eV": 1.06, "−0.3 to 0 eV": 0.37, "0 to 0.3 eV": 0.32, "0 to 1.5 eV": 0.31}, "shares_at_the_fermi_level_percent": {"Pd 4d": 55, "Ag 4d": 6, "Ca 3d": 3, "the rest": 37}, "states_at_the_fermi_level_per_eV_per_atom_of_its_element": {"Ca 3d": 0.14, "Pd 4d": 0.41, "Ag 4d": 0.041}}, "structure": {"cell": {"a": 5.317, "b": 9.253, "c": 9.27}, "sites": [["Ca", "2a", 0, 0, 0], ["Pd", "4j", 0.5, 0, 0.2237], ["Pd", "8k", 0.25, 0.25, 0.25], ["Ag", "4g", 0, 0.3512, 0], ["Ag", "4h", 0, 0.2929, 0.5], ["Ag", "4i", 0, 0, 0.3478]], "relaxed_in": "r²SCAN", "starting_structure": "a calculated one from the Alexandria database"}, "ground_state": {"method": "r²SCAN", "program": "our DFT code", "energy_above_hull_meV_per_atom": 37, "magnetic_order": "none"}, "notes_on_the_results": {"notes": ["Within 1.5 eV of the Fermi level the density of states, per eV and atom and averaged over about 0.1 eV, is highest (1.89) at −1.40 eV. Within 1.5 eV of the Fermi level it is lowest (0.28) at +0.85 eV."]}, "run_times": {"this_property": ["Our DFT code, r²SCAN single point with density of states, 2 runs (13 atoms, 8×8×8 k-mesh, 14×14×14 k-mesh for the density of states): 2.3 to 3.4 min each on 16 vCPUs (Intel Xeon).", "Of these, the runs added for the analysis of the shells (methods run: r²SCAN) used 37 vCPU-minutes.", "Of these, the runs added for the analysis of the Fermi level (methods run: r²SCAN) used 54 vCPU-minutes.", "A calculation may also rest on runs that weren't added for it."]}}